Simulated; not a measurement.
{"formula": "LaNi2Ga3", "space_group": "P6/mmm", "property": "Bader charges", "method": {"name": "r²SCAN, with Bader's analysis of the density", "program": "our DFT code", "known_error": "In our tests on over 100 crystals, our DFT code's and VASP's mean charges of an element differed by 0.01 e in the median, and by about 0.3 e at most, in perchlorates, where our DFT code's match a calculation with all the electrons."}, "notes": ["A Bader charge is not an oxidation state: in a salt it's usually smaller, and in an alloy it also counts how the atoms share the space.", "Our own script averages the atoms' charges, and gives any maximum of the density on a bond between two like atoms of a non-metal or metalloid to those atoms.", "Electrons between the atoms, as in an electride, count as an atom's unless the density has a maximum there."], "values": {"mean_charges_e": {"La": 1.42, "Ni": -0.45, "Ga": -0.18}, "mean_basin_volumes_Å3": {"La": 21.1, "Ni": 14.3, "Ga": 16.3}}, "structure": {"cell": {"a": 5.323, "c": 4.024}, "sites": [["La", "1a", 0, 0, 0], ["Ni", "2c", "1/3", "2/3", 0], ["Ga", "3g", 0.5, 0, 0.5]], "relaxed_in": "r²SCAN", "starting_structure": "a calculated one from the Alexandria database"}, "ground_state": {"method": "r²SCAN", "program": "our DFT code", "energy_above_hull_meV_per_atom": 44, "magnetic_order": "none"}, "notes_on_the_results": {"notes": ["The remaining notes are on the crystal's structure and ground state.", "The crystal lies 44 meV per atom above another structure of this formula, one built by analogy with a form of LaNi₂Al₃, in space group Cmcm."]}, "run_times": {"this_property": ["Our DFT code, r²SCAN single point with Bader charges (6 atoms, 1,200 k-points): 31 s on 4 vCPUs (Intel Xeon)."]}}